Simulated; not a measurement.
{"formula": "Ni5P2", "space_group": "P6_3cm", "property": "electric field gradients and quadrupole couplings", "method": {"name": "r²SCAN", "program": "our DFT code", "known_error": "In our tests on 74 crystals, 83 quadrupole couplings of various elements lay typically 10% from the measured ones, and within 25% four times in five, though small ones can be far off."}, "notes": ["The gradients are for atoms at rest. Vzz is the tensor's principal value of largest size. A coupling is the size of eQVzz/h, for the isotope's tabulated quadrupole moment Q (Stone, IAEA, INDC(NDS)-0833, 2021). A site's number counts its element's sites in the structure's order."], "caution": "Some of these results are doubtful; see the notes after them.", "structure": {"cell": {"a": 6.515, "c": 12.131}, "sites": [["Ni", "2a", 0, 0, 0], ["Ni", "4b", "1/3", "2/3", 0.1385], ["Ni", "6c", 0.2332, 0, 0.1727], ["Ni", "6c", 0.3085, 0, 0.3804], ["Ni", "6c", 0.3826, 0, 0.7702], ["Ni", "6c", 0.383, 0, 0.9892], ["P", "2a", 0, 0, 0.3093], ["P", "4b", "1/3", "2/3", 0.3398], ["P", "6c", 0.3252, 0, 0.5734]], "relaxed_in": "r²SCAN", "starting_structure": "a calculated one from the Materials Project"}, "values": {"sites": {"Ni1": {"Vzz_1e21_V_per_m2": -1.31, "asymmetry": 0.0, "Vzz_axis": "along c (towards a neighbouring P)", "isotope": "61Ni", "quadrupole_coupling_size_MHz": 5.11, "highest_NQR_line_MHz": 2.56}, "Ni2": {"Vzz_1e21_V_per_m2": -0.69, "asymmetry": 0.0, "Vzz_axis": "along c (towards a neighbouring P)", "isotope": "61Ni", "quadrupole_coupling_size_MHz": 2.71, "highest_NQR_line_MHz": 1.36}, "Ni3": {"Vzz_1e21_V_per_m2": -2.45, "asymmetry": 0.56, "Vzz_axis": "at 63° to its shortest bond (to P)", "isotope": "61Ni", "quadrupole_coupling_size_MHz": 9.61, "highest_NQR_line_MHz": 5.05}, "Ni4": {"Vzz_1e21_V_per_m2": -2.95, "asymmetry": 0.4, "Vzz_axis": "at 84° to its shortest bond (to P)", "isotope": "61Ni", "quadrupole_coupling_size_MHz": 11.5, "highest_NQR_line_MHz": 5.92}, "Ni5": {"Vzz_1e21_V_per_m2": -2.45, "asymmetry": 0.89, "Vzz_axis": "at 78° to its shortest bond (to P)", "isotope": "61Ni", "quadrupole_coupling_size_MHz": 9.6, "highest_NQR_line_MHz": 5.4}, "Ni6": {"Vzz_1e21_V_per_m2": -1.76, "asymmetry": 0.49, "Vzz_axis": "at 82° to its shortest bond (to P)", "isotope": "61Ni", "quadrupole_coupling_size_MHz": 6.91, "highest_NQR_line_MHz": 3.59}, "P1": {"Vzz_1e21_V_per_m2": -0.53, "asymmetry": 0.0}, "P2": {"Vzz_1e21_V_per_m2": 4.15, "asymmetry": 0.0}, "P3": {"Vzz_1e21_V_per_m2": -3.5, "asymmetry": 0.34}}}, "ground_state": {"method": "r²SCAN", "program": "our DFT code", "energy_above_hull_meV_per_atom": 17, "magnetic_order": "none"}, "notes_on_the_results": {"notes": ["By Löwdin's projections, Ni3's d orbitals hold 8.94 electrons, and dxy + dx²−y² − (dxz + dyz)/2 − dz² is −0.14, with z along the axis of Vzz; Ni4's d orbitals hold 8.91 electrons, and dxy + dx²−y² − (dxz + dyz)/2 − dz² is −0.07, with z along the axis of Vzz; Ni5's d orbitals hold 8.92 electrons, and dxy + dx²−y² − (dxz + dyz)/2 − dz² is −0.13, with z along the axis of Vzz. These counts move charge from anions to cations, so they compare only between sites with like neighbours, and to about 0.03 electron. A positive imbalance makes Vzz more positive, but uneven p orbitals, which aren't counted, often outweigh it.", "The gradient at Ni1, Ni2, Ni3, Ni4, Ni5 and Ni6 is less sure than the known error says. In our repeats of gradients over 0.3 × 10²¹ V/m² that passed our other checks, our DFT code's and VASP's sizes differed by over a quarter at 17 of 48 sites of Ni and 12 of 44 of Ir, against 4% of all others.", "At P1, P2 and P3, a coarser mesh of k-points may change the gradient by up to a quarter, or by 0.04 × 10²¹ V/m² where it is small.", "Where the asymmetry is near 1, Vzz's sign and axis say little."]}, "run_times": {"this_property": ["Our DFT code, r²SCAN single point with electric field gradients, 2 runs (42 atoms): 1.8 min (320 k-points) and 3.0 min (196 k-points) on 16 vCPUs.", "Our DFT code, r²SCAN single point (42 atoms, 256 k-points): 2.1 min on 16 vCPUs (Intel Xeon).", "Together these used 1.8 vCPU-hours."]}}